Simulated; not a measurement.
{"formula": "CaLaSi", "space_group": "Pnma", "property": "a calculation that gave no result", "of": {"calculation": "magnetocrystalline anisotropy", "settings": {"functional": "r2SCAN", "self-consistent": false}}, "method": {"name": "magnetocrystalline anisotropy, for the crystal as relaxed in r²SCAN", "program": "dft"}, "notes": ["The remaining notes are on the crystal's structure and ground state.", "r²SCAN can give a metal moments that are too large, or that the real one lacks, and can choose the wrong order."], "structure": {"cell": {"a": 8.036, "b": 4.565, "c": 9.43}, "sites": [["Ca", "4c", 0.1439, 0.25, 0.0637], ["La", "4c", 0.0305, 0.25, 0.6655], ["Si", "4c", 0.2608, 0.25, 0.3698]], "relaxed_in": "r²SCAN", "starting_structure": "a calculated one from the Alexandria database"}, "ground_state": {"method": "r²SCAN", "program": "dft", "energy_above_hull_meV_per_atom": 56, "magnetic_order": "ferromagnetic"}, "notes_on_the_results": {"notes": ["The anisotropy is not settled, since the spins' response to spin–orbit coupling could not be solved."]}, "run_times": {"this_calculation": ["r²SCAN single point with force-theorem magnetic anisotropy, stopped by an error (12 atoms, 108 k-points, spin-polarised): 63 s on 16 vCPUs (Intel Xeon)."]}}